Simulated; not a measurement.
{"formula": "V2Pd3", "space_group": "I4/mmm", "property": "orbital make-up of the electronic states", "method": {"name": "r²SCAN, with Löwdin's projections of the states", "program": "our DFT code", "known_error": "In our tests on 61 crystals, our DFT code and VASP agreed within 0.05 eV on a centre and 1 point on a share nine times in ten, but another choice of orbitals often changes a share by 10 to 60% of itself, and typically moves a centre by 0.1 eV, or by 0.3 for an early metal's d and 0.7 for a metal's p."}, "notes": ["Our DFT code projects the states on free atoms' orbitals, made orthogonal by Löwdin's method, and our own script averages over energy, so counts and shares are approximate.", "A shell's centre is the mean energy of the middle 80% of its filled states, over all its element's atoms, and its marks are the means around their 10% and 90% points. Its count includes its share of the bonds, so a formally empty shell has one too.", "Energies are from the Fermi level, and states are counted down to −12 eV, or −17 for V 3d. A shell may have gaps between its marks, so its centre is a mean and needn't be a level. Weight in a distant band can pull a mark far out, and the centre too.", "Densities of states are of both spins, and are converged to about 5%, except beside narrow peaks and in dips. Those at the Fermi level are averaged over about 0.1 eV, so beside a steep edge they take in its tail.", "The rest of the states lies in shells that aren't named, such as most elements' outer s, or in no orbital, as between the atoms. Most metals' empty p shells aren't projected on, so their neighbours' counts and shares take in part of that weight.", "The remaining notes are on the crystal's structure and ground state.", "r²SCAN can give a metal moments that are too large, or that the real one lacks, and can choose the wrong order.", "r²SCAN's large moments on V made several metals' volumes over 5% too large in our tests."], "caution": "The crystal's structure or ground state is in some doubt; see the notes after the results.", "values": {"filled_shells": {"V 3d": {"electrons_per_atom": 3.8, "centre_eV": -1.8, "lower_mark_eV": -4.6, "upper_mark_eV": -0.3}, "Pd 4d": {"electrons_per_atom": 9.3, "centre_eV": -3.47, "lower_mark_eV": -5.1, "upper_mark_eV": -1.5}}, "states_at_the_fermi_level_per_eV_per_atom": 1.06, "mean_states_per_eV_per_atom_in_ranges_from_the_fermi_level": {"−1.5 to 0 eV": 0.98, "−0.3 to 0 eV": 0.79, "0 to 0.3 eV": 0.86, "0 to 1.5 eV": 0.88}, "shares_at_the_fermi_level_percent": {"V 3d": 62, "Pd 4d": 26, "the rest": 12}, "states_at_the_fermi_level_per_eV_per_atom_of_its_element": {"V 3d": 1.64, "Pd 4d": 0.45}}, "structure": {"cell": {"a": 2.751, "c": 19.212}, "sites": [["V", "4e", 0, 0, 0.3998], ["Pd", "2a", 0, 0, 0], ["Pd", "4e", 0, 0, 0.1956]], "relaxed_in": "r²SCAN", "starting_structure": "a calculated one from the Alexandria database"}, "ground_state": {"method": "r²SCAN", "program": "our DFT code", "energy_above_hull_meV_per_atom": 36, "magnetic_order": "antiferromagnetic"}, "notes_on_the_results": {"notes": ["Within 1.5 eV of the Fermi level the density of states, per eV and atom and averaged over about 0.1 eV, is highest (1.30) at −0.65 eV. Within 1.5 eV of the Fermi level it is lowest (0.68) at +0.60 eV.", "The remaining notes are on the crystal's structure and ground state.", "In its magnetic order, a distortion strains the crystal by up to 0.8%, which is averaged out in the structure that is given."]}, "run_times": {"this_property": ["Our DFT code, r²SCAN single point with density of states (10 atoms, 1,183 k-points, 6,912-point k-mesh for the density of states, spin-polarised): 2.5 min on 16 vCPUs (AMD EPYC)."]}}